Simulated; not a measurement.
{"formula": "La3HfSb5", "space_group": "P6_3/mcm", "property": "electric field gradients and quadrupole couplings", "method": {"name": "r²SCAN+rVV10", "program": "dft", "known_error": "In our tests on 74 crystals, 83 quadrupole couplings of various elements lay typically 10% from the measured ones, and within 25% four times in five, though small ones can be far off."}, "notes": ["The gradients are for atoms at rest. Vzz is the tensor's principal value of largest size. A coupling is the size of eQVzz/h, for the isotope's tabulated quadrupole moment Q (Stone, IAEA, INDC(NDS)-0833, 2021). A site's number counts its element's sites in the structure's order.", "Spin–orbit coupling is left out, which can move the gradients at and beside Hf and Sb. In our tests it moved some heavy elements' by next to nothing, and Bi's in Bi₂Se₃ by over half."], "caution": "Some of these results are doubtful; see the notes after them.", "values": {"sites": {"La": {"Vzz_1e21_V_per_m2": 2.67, "asymmetry": 0.3, "isotope": "139La", "quadrupole_coupling_size_MHz": 13.3, "highest_NQR_line_MHz": 2.82}, "Hf": {"Vzz_1e21_V_per_m2": -16.2, "asymmetry": 0.0, "isotope": "177Hf", "quadrupole_coupling_size_MHz": 1317, "highest_NQR_line_MHz": 282}, "Sb1": {"Vzz_1e21_V_per_m2": 34.4, "asymmetry": 0.0, "Vzz_axis": "along c (towards a neighbouring Sb)", "isotope": "121Sb", "quadrupole_coupling_size_MHz": 452, "highest_NQR_line_MHz": 136}, "Sb2": {"Vzz_1e21_V_per_m2": 5.24, "asymmetry": 0.02, "Vzz_axis": "along c", "isotope": "121Sb", "quadrupole_coupling_size_MHz": 68.8, "highest_NQR_line_MHz": 20.6}}}, "structure": {"cell": {"a": 9.622, "c": 6.354}, "sites": [["La", "6g", 0.3825, 0, 0.25], ["Hf", "2b", 0, 0, 0], ["Sb", "4d", "1/3", "2/3", 0], ["Sb", "6g", 0.7437, 0, 0.25]], "relaxed_in": "r²SCAN+rVV10", "starting_structure": "a calculated one from the Materials Project"}, "ground_state": {"method": "r²SCAN+rVV10", "program": "dft", "energy_above_hull_meV_per_atom": 0, "magnetic_order": "none"}, "notes_on_the_results": {"notes": ["At Sb2, a coarser mesh of k-points changes the gradient by 9%.", "By Löwdin's projections, Sb1's p orbital along the axis of Vzz holds 0.97 electrons, and the two across it 1.30 each on average; Sb2's p orbital along the axis of Vzz holds 1.21 electrons, and the two across it 1.23 each on average. These counts move charge from anions to cations, so they compare only between sites with like neighbours, and to about 0.03 electron. In our tests such counts followed large changes of a gradient, but not always those of about 10%.", "At La and Hf, a coarser mesh of k-points may change the gradient by up to a quarter, or by 0.04 × 10²¹ V/m² where it is small."]}, "run_times": {"this_property": ["r²SCAN+rVV10 single point with electric field gradients, 2 runs (18 atoms): 17 s (200 k-points) and 22 s (490 k-points) on 16 vCPUs (AMD EPYC).", "r²SCAN+rVV10 single point (18 atoms, 200 k-points): 19 s on 16 vCPUs (AMD EPYC).", "Together these used 15 vCPU-minutes."]}}